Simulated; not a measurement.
{"formula": "C30H30N4O8", "space_group": "P-1", "property": "band gap", "method": {"name": "HSE06, without phonons or spin–orbit coupling, but for the values that name the coupling", "program": "dft", "known_error": ""}, "notes": ["Coordinates of k are in the reciprocal axes of the conventional cell."], "structure": {"cell": {"a": 7.29, "b": 9.558, "c": 9.861, "alpha": 87.89, "beta": 88.5, "gamma": 66.7}, "sites": [["C", "2i", 0.0347, 0.1219, 0.441], ["C", "2i", 0.0593, 0.8635, 0.4329], ["C", "2i", 0.0957, 0.9849, 0.3732], ["C", "2i", 0.2014, 0.3117, 0.1147], ["C", "2i", 0.2021, 0.5695, 0.0533], ["C", "2i", 0.2156, 0.8139, 0.9716], ["C", "2i", 0.2456, 0.4154, 0.0181], ["C", "2i", 0.2516, 0.6611, 0.9508], ["C", "2i", 0.2714, 0.8948, 0.8729], ["C", "2i", 0.27, 0.4249, 0.5685], ["C", "2i", 0.3275, 0.3637, 0.8928], ["C", "2i", 0.3399, 0.6, 0.8261], ["C", "2i", 0.3648, 0.8221, 0.7534], ["C", "2i", 0.4374, 0.9032, 0.6469], ["C", "2i", 0.4445, 0.388, 0.6637], ["H", "2i", 0.0614, 0.2167, 0.3945], ["H", "2i", 0.1044, 0.7587, 0.3779], ["H", "2i", 0.1084, 0.4846, 0.226], ["H", "2i", 0.1482, 0.8638, 0.0668], ["H", "2i", 0.1972, 0.0561, 0.2096], ["H", "2i", 0.1709, 0.3698, 0.604], ["H", "2i", 0.1837, 0.5476, 0.5611], ["H", "2i", 0.2468, 1.0128, 0.8873], ["H", "2i", 0.3265, 0.3844, 0.4676], ["H", "2i", 0.3585, 0.2476, 0.8659], ["H", "2i", 0.3955, 0.0224, 0.6706], ["H", "2i", 0.3755, 0.8972, 0.5487], ["H", "2i", 0.4, 0.1515, 0.3623], ["H", "2i", 0.453, 0.5619, 0.3736], ["H", "2i", 0.4722, 0.7343, 0.321], ["O", "2i", 0.1186, 0.3729, 0.2306], ["O", "2i", 0.1256, 0.6222, 0.1665], ["O", "2i", 0.195, 0.9617, 0.2522], ["O", "2i", 0.2363, 0.1783, 0.0912], ["N", "2i", 0.3739, 0.4495, 0.7994], ["N", "2i", 0.3966, 0.6773, 0.7308]], "relaxed_in": "r²SCAN+rVV10", "starting_structure": "a measured one from the Crystallography Open Database"}, "values": {"band_gap_eV": 2.49, "gap_type": "direct", "valence_top_at": "zone-boundary point k = (0, 0.5, 0)", "conduction_bottom_at": "zone-boundary point k = (0, 0.5, 0)", "least_direct_gap_eV": 2.49, "band_gap_with_spin_orbit_eV": 2.49}, "ground_state": {"method": "r²SCAN+rVV10", "program": "dft", "energy_above_hull_meV_per_atom": 166, "band_gap_eV": 1.7, "magnetic_order": "none"}, "notes_on_the_results": {"notes": ["Spin–orbit coupling doesn't change the gap in r²SCAN on this structure, and so is taken not to change HSE06's.", "The remaining notes are on the crystal's structure and ground state.", "Its volume ends 8% smaller than in the measured structure from which it began. The calculation leaves out thermal and zero-point expansion."]}, "run_times": {"this_property": ["HSE06 single point with band energies (72 atoms, 18 k-points, bands at 6 k-points): 40 s on 32 vCPUs (Intel Xeon).", "r²SCAN single point, 2 runs (72 atoms): 12 s (18 k-points) and 41 s (72 k-points) on 16 vCPUs (Intel Xeon).", "r²SCAN single point with band energies, 2 runs (72 atoms, 18 k-points): 28 s (bands at 24 k-points) and 49 s (bands at 94 k-points) on 16 vCPUs (Intel Xeon).", "r²SCAN+SOC single point with band energies (72 atoms, 18 k-points, with a search for the band edges over many further k-points): 69 s on 16 vCPUs (Intel Xeon).", "Together these used 74 vCPU-minutes.", "Of these, the runs added for a study of the band edges with spin–orbit coupling (methods run: r²SCAN, r²SCAN+SOC) used 53 vCPU-minutes.", "A calculation may also rest on runs that weren't added for it."]}}